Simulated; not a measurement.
{"formula": "Pd4PtCu", "space_group": "P2/m", "property": "magnetic ground state among collinear orders", "method": {"name": "r²SCAN", "program": "dft", "known_error": "On metals with no moment on V to Ni or in an f shell in our tests, it told rightly whether a magnet has a net moment or is an antiferromagnet in 4 of 7, gave moments to 7 of 18 that have no magnetic order, and made weak magnets' moments several times too large. Its competing phases and elements may have used any of our builds. Put on one zero, their energies agreed within 0.13 meV per atom in nine of ten, but about one magnetic run in fifty ended in another state."}, "notes": ["The moments are spins alone, and a site's is that within a sphere whose radius is about 0.4 of its atom's shortest bond.", "A label such as Pd1 counts that element's sites, in the structure's order.", "The values with spin–orbit coupling rest on a further run, with no atom moved and the spins started along c. All the others leave it out."], "caution": "Some of these results are doubtful; see the notes after them.", "values": {"magnetic_order": "ferromagnetic", "kind_of_order_is_decided_in_this_method": false, "net_moment_μB_per_formula_unit": 1.0, "magnetisation_T": 0.13, "site_moments_μB": {"Pd1": 0.19, "Pd2": 0.23, "Pt": 0.2}, "spin_polarisation_at_fermi_level_percent": -20, "with_spin_orbit": {"sizes_of_spin_moments_μB": {"Pd": 0.16, "Pt": 0.16}, "net_spin_moment_μB_per_formula_unit": 0.75}, "without_it_on_the_same_k_points": {"sizes_of_spin_moments_μB": {"Pd": 0.24, "Pt": 0.24}, "net_spin_moment_μB_per_formula_unit": 1.16}, "list_of_orders": [{"order": "parallel spins", "energy_meV_per_magnetic_atom": 0}, {"order": "no moments", "energy_meV_per_magnetic_atom": 3.2}]}, "structure": {"cell": {"a": 4.74, "b": 2.747, "c": 6.676, "beta": 90.2}, "sites": [["Pd", "2m", 0.3347, 0, 0.3286], ["Pd", "2n", 0.1694, 0.5, 0.6716], ["Pt", "1a", 0, 0, 0], ["Cu", "1e", 0.5, 0.5, 0]], "relaxed_in": "r²SCAN", "starting_structure": "a calculated one from the Alexandria database"}, "ground_state": {"method": "r²SCAN", "program": "dft", "energy_above_hull_meV_per_atom": 13}, "notes_on_the_results": {"notes": ["By their coarse meshes of k-points, the list's energies can be several meV off.", "The polarisation is averaged over about 0.1 eV, and is negative since it favours the minority spin.", "The magnetic order is undecided, since the lowest states are too close to rank with confidence. One of them has no moments, and the values are for another. DFT often gives a metal weak moments that the real one lacks, so this one's may not be real.", "This is the lowest state found from seven collinear starts. The list's distances and energies, per Pd or Pt atom, are from rougher runs with fewer k-points, on the structure relaxed from parallel spins. With the two compared states relaxed and with the full k-points, the best other state lies 1.8 meV per Pd or Pt atom higher."]}}